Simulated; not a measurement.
{"formula": "LaFeCoC2", "space_group": "I-4m2", "property": "optical response and colour of a metal", "method": {"name": "r²SCAN", "program": "dft", "known_error": "In our tests on 21 metals, its reflectance near 633 nm missed the measured one by 4 percentage points in the median, but by 19 to 28 in copper, TiN and AuAl₂, and in an earlier test by 38 in VN."}, "notes": ["The spectrum is that of independent particles, without local fields or spin–orbit coupling. The free electrons' damping isn't calculated, but taken as 0.1 eV. The transitions between bands are smeared by 0.1 eV, and their lifetimes, which would smooth peaks and dips, are left out.", "A reflectance is a flat surface's at normal incidence, and the colour is that of its mirror reflection in daylight. They and ε are means over polarisations. The film is free-standing and has that mean ε, and the sunlight is AM1.5G. The sphere is far smaller than the wavelength, and a value for a range is a mean over photon energy.", "r²SCAN misplaces the f levels of La, so the transitions from or to them are unreliable.", "The lowest plasmon is taken as the first energy at which ε₁ rises through zero with an ε₂ under 2, or under 5 if that zero is sharp. The strongest peak of energy loss can lie far higher. Over 8 eV ε₁ often grazes zero, so the plasmon can be many eV wide, and another zero could have counted. Its energy hasn't been tested against measurement.", "The remaining notes are on the crystal's structure and ground state.", "r²SCAN puts the magnetic metals Cr, Fe and Co too low in energy beside many of their compounds, so one that has been made can seem unstable, most of all where that element is among its competing phases."], "structure": {"cell": {"a": 3.4, "c": 10.524}, "sites": [["La", "2a", 0, 0, 0], ["Fe", "2c", 0, 0.5, 0.25], ["Co", "2d", 0, 0.5, 0.75], ["C", "4e", 0, 0, 0.3362]], "relaxed_in": "r²SCAN", "starting_structure": "a calculated one from the Alexandria database"}, "values": {"unscreened_plasma_energy_of_free_electrons_eV": 3.82, "least_unscreened_plasma_energy_over_polarisations_eV": 3.7, "polarisation_of_plasmon_and_onset": "none, as they are those of the mean ε", "lowest_plasmon_eV": 12.24, "interband_onset_eV": null, "reflectance_percent": {"450 nm": 46, "550 nm": 53, "633 nm": 53, "650 nm": 53}, "permittivity_at_633_nm": {"ε1": 3.9, "ε2": 19}, "interband_ε2": {"0.5 eV": 27, "0.75 eV": 29, "1 eV": 32, "1.25 eV": 29, "1.5 eV": 20, "2 eV": 19, "3 eV": 12, "5 eV": 10}, "colour_CIELAB": {"L*": 78, "a*": -1, "b*": 5, "C*": 5}, "sunlight_absorbed_by_an_opaque_piece_percent": 46, "daylight_through_a_10_nm_film_percent": 24, "width_of_hyperbolic_range_eV": 0.0, "absorption_of_a_small_sphere_in_water_um2_per_um3": {"400 to 700 nm": 18, "700 to 1350 nm": 5.5}, "mean_interband_ε2_from_800_to_2500_nm": 29}, "ground_state": {"method": "r²SCAN", "program": "dft", "energy_above_hull_meV_per_atom": 151, "magnetic_order": "none"}, "notes_on_the_results": {"notes": ["The free electrons' plasma energy is 3.82 eV (3.7 across c and 4.0 along c). The mean ε₁ first rises through zero at 0.69 eV, but with an ε₂ of 34 that is too damped to count as a plasmon. The lowest zero that is sharp, or has little loss, is the plasmon at 12.24 eV.", "Up to 8 eV, the mean ε₂ of the transitions between bands has local peaks of 33 at 1.0 eV and 10 at 4.9 eV. It is already over 1 at 0.3 eV, the lowest energy that is looked at, so no onset is given. A clear window, in which it stays under 1 just above the plasmon, is looked for only where the plasmon lies under 5 eV.", "At 633 nm, by axis, ε is 8.6 + 23i across c and −5.5 + 12i along c. Depending on the polarisation, it reflects 51% across c and 57% along c, a contrast of 5 points by the unrounded values.", "Between 0.5 and 5 eV, a small sphere of it in water absorbs with its most prominent peak at 3.23 eV, where its cross-section for each volume is 37 μm² per μm³ and ε is −2.5 + 8.6i for the polarisation that absorbs most. The sphere's plasmon needs ε₁ near −3.5 and a small ε₂.", "From 5.00 eV to 6.67 eV, ε₁ is negative for one polarisation and positive for another, and that is the widest of several such stretches. But to count as hyperbolic it has to be larger in size than ε₂ in both, and no such range is 0.05 eV wide. Within that stretch it comes nearest at 5.60 eV, where ε is −2.2 + 7.5i across c and 6.6 + 7.2i along c."]}, "run_times": {"this_property": ["r²SCAN single point with independent-particle optics (5 atoms, 972 k-points, 486-point k-mesh for the optics, 71 bands, k·p interpolation between the k-points): 50 s on 4 vCPUs (AMD EPYC)."]}}